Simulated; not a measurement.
{"formula": "FePt2", "space_group": "I4/mmm", "property": "Bader charges", "method": {"name": "r²SCAN, with Bader's analysis of the density", "program": "our DFT code", "known_error": "In our tests on over 100 crystals, our DFT code's and VASP's mean charges of an element differed by 0.01 e in the median, and by about 0.3 e at most, in perchlorates, where our DFT code's match a calculation with all the electrons."}, "notes": ["A Bader charge is not an oxidation state: in a salt it's usually smaller, and in an alloy it also counts how the atoms share the space.", "Our own script averages the atoms' charges, and gives any maximum of the density on a bond between two like atoms of a non-metal or metalloid to those atoms.", "Electrons between the atoms, as in an electride, count as an atom's unless the density has a maximum there.", "The values leave out spin–orbit coupling.", "The remaining notes are on the crystal's structure and ground state.", "r²SCAN puts the magnetic metals Cr, Fe and Co too low in energy beside many of their compounds, so one that has been made can seem unstable, most of all where that element is among its competing phases.", "r²SCAN can give a metal moments that are too large, or that the real one lacks, and can choose the wrong order."], "caution": "The crystal's structure or ground state is in some doubt; see the notes after the results.", "structure": {"cell": {"a": 2.748, "c": 11.419}, "sites": [["Fe", "2a", 0, 0, 0], ["Pt", "4e", 0, 0, 0.3425]], "relaxed_in": "r²SCAN", "starting_structure": "a calculated one from the Alexandria database"}, "values": {"mean_charges_e": {"Fe": 0.86, "Pt": -0.43}, "mean_basin_volumes_Å3": {"Fe": 9.6, "Pt": 16.8}}, "ground_state": {"method": "r²SCAN", "program": "our DFT code", "energy_above_hull_meV_per_atom": 4, "magnetic_order": "ferromagnetic", "kind_of_order_is_decided_in_this_method": false}, "notes_on_the_results": {"notes": ["The remaining notes are on the crystal's structure and ground state.", "The crystal's relaxation began in space group C2/m with 6 atoms in the primitive cell, and ended within 0.03 Å of the higher symmetry of space group I4/mmm.", "The magnetic order is undecided, since an order that lay near or below parallel spins in rougher runs has no final run on this structure."]}, "run_times": {"this_property": ["Our DFT code, r²SCAN single point with Bader charges (12 atoms, 486 k-points, spin-polarised): 90 s on 16 vCPUs (Intel Xeon)."]}}